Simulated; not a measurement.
{"film": "amorphous In–Ga–Zn oxide (In:Ga:Zn = 5:1:3)", "defect": "an oxygen vacancy", "method": "Plane-wave PAW DFT in VASP 6.6.1, with the potentials In_d, Ga_d_GW, Zn, O and H, at 450 eV, in a periodic amorphous cell of about 72 metal atoms, made self-consistent at the one k-point (¼, ¼, ¼). Each run begins with a rough one in PBEsol, which in a charged cell gives a BRMIX warning, as it starts from neutral atoms. Every run is a single point at a structure that r²SCAN relaxed in our DFT code, in a cell that a learned potential had quenched. A defect's structure is a minimum from a search about one site. It needn't be the lowest there, nor its charge the stable one. The cell has one defect for about 100 O, and a uniform background cancels any charge. Its O are matched to the perfect film's by the least movement, which also names any vacant site, and a distance from the defect is from the nearest of that site and its H. r²SCAN and LAK are meta-GGAs, and HSE06 is a screened hybrid. A quadrupole coupling, as NMR sees it, is C_Q = eQV_zz/h, where V_zz is the largest principal value in size of the electric field gradient at the nucleus, with the atoms at rest and no spin. η is that tensor's asymmetry, from 0 to 1, and near 1 the sign of C_Q means little. Q is 2.85783 for ²H, −25.58 for ¹⁷O, 772 for ¹¹⁵In, 107 for ⁷¹Ga and 122 for ⁶⁷Zn, in mb (Pyykkö, Mol. Phys. 116, 1328, 2018), the last good to 8%. The cores are frozen, so their polarisation is left out. The atoms described are any H, any hydroxyl's O, the nearest metal to any H on metal and, where electrons are trapped, the nearby metal or pair of metals whose spheres gain most s electrons in r²SCAN. Beside an H, those must also match the metals that hold the electrons in our DFT code. If that leaves no O or no metal, the most changed one is added, which is that within 4 Å whose 1s level the defect moves most, up or down. In, Ga and Zn count as bonded to O within 2.65, 2.35 and 2.5 Å, and to H within 2.45, 2.2 and 2.25, and H to O within 1.3.", "film's_making": "The film is modelled by 6 cubic, periodic and stoichiometric cells of 168 atoms, with no surface and no hydrogen of their own. A learned potential cooled each from a melt, at 10 K/ps from 1,900 to 700 K, at no pressure. 2 more of this film's cells were dropped for beginning to crystallise. r²SCAN relaxed the cells to zero pressure, though a cube keeps a shear stress of about 1 GPa, and aged them: it put a vacancy (neutral, and +2) or a proton at each O, or a hydride beside each metal atom, relaxed, undid that and relaxed again, and kept any form that was over 0.04 eV lower with no O–O or metal–metal bond. A wider search can still find lower ones. A sputtered or ALD film isn't made so, and its structure may differ.", "known_errors": "Against PySCF's r²SCAN with all electrons in 11 small molecules, the gradients at In, Ga and Zn were on average 10 to 12% too small with the usual potentials, and 2 to 4% with semicore ones, which free the next s and p shells. With either they were about 4% too small at O, and 3% too large at H. In four cells of amorphous InGaZnO₄, semicore potentials raised In's by 10%, Ga's by 9% and Zn's by 4%. No value here is corrected for that. In five defects' cells with the usual potentials, a cutoff of 600 eV or four k-points moved an element's in r²SCAN by under 1% on average. No larger cell was tried, and no second code has repeated a film.", "lab_check": "Against seven measured couplings of Zn, Ga and O in crystalline oxides and hydroxides, r²SCAN's median miss was 20%, which misses our bar of 15%, LAK's 20% and HSE06's 18%. r²SCAN's were 20 to 26% too small at three Ga, 43% at the one Zn, and up to 17% too large at three O. With semicore potentials, which we tried afterwards, its median miss was 18%. We found none at In or H, or in a film.", "series": "Quadrupole couplings: oxygen vacancies in amorphous In–Ga–Zn oxide (In:Ga:Zn = 5:1:3)", "cell": {"name": "cell 5, site 83", "atoms_with_no_defect": "In40 Ga8 Zn24 O96", "side_Å": 12.97, "film's_density_g/cm³": 6.31}, "charge": "+2", "metals_about_the_vacant_site_in_the_perfect_film": "InGaZn", "atoms_within_4_Å_of_the_defect_or_described_below,_by_their_numbers_in_this_cell,_xyz_in_Å": "the vacant site: 0.00 0.00 0.00; O 126: 1.27 0.81 0.89; Ga 47: -1.22 -1.18 -0.50; O 95: 0.72 -1.66 -0.61; Zn 48: -0.18 1.93 0.68; In 10: 2.32 -0.34 -0.46; O 160: -2.53 0.12 -0.32; O 158: -1.26 -2.14 1.04; O 98: 1.80 0.60 -2.29; O 136: -1.34 -1.71 -2.27; O 121: -0.94 1.28 -2.87; Zn 69: 0.08 -0.41 -3.28; In 20: 0.65 -3.13 1.04; O 150: -1.70 2.92 0.03; O 99: -0.85 2.12 2.60; O 157: 0.82 3.33 -0.78; Zn 68: 2.45 1.69 2.10; In 17: -2.67 1.92 -1.56; Zn 63: 0.27 -2.96 -2.12; In 30: 0.85 2.38 -2.66; O 91: 3.18 -1.48 1.25; Zn 61: 2.29 -0.87 2.99; O 149: 1.06 -2.33 2.93", "nuclei": [{"nucleus": "¹⁷O of atom 157", "is": "the most changed O within 4 Å", "neighbours_(and_how_many_O_each_metal_has)": "Ga at 1.85 Å (4 O), Zn at 2.04 Å (4 O), In at 2.11 Å (5 O), Zn at 2.26 Å (4 O)", "from_the_defect_Å": 3.52, "in_the_perfect_film": "Ga at 1.97 Å (5 O), Zn at 2.04 Å (4 O), In at 2.09 Å (5 O), In at 2.33 Å (7 O)", "moved_from_there_Å": 1.04, "in_the_perfect_film_in_r²SCAN": {"C_Q_MHz": 2.28, "η": 0.22}, "C_Q_MHz": {"r²SCAN": -2.71, "LAK": -2.56, "HSE06": -2.88}, "η": {"r²SCAN": 0.8, "LAK": 0.8, "HSE06": 0.8}}, {"nucleus": "⁷¹Ga of atom 47", "is": "the most changed metal within 4 Å", "neighbours": "O at 1.82, 1.85, 1.85 and 2.00 Å; nearest metal Zn at 2.83 Å", "from_the_defect_Å": 1.77, "in_the_perfect_film": "O at 1.79, 1.83, 1.83 and 1.87 Å; nearest metal Zn at 3.07 Å", "moved_from_there_Å": 0.27, "in_the_perfect_film_in_r²SCAN": {"C_Q_MHz": 7.9, "η": 0.73}, "C_Q_MHz": {"r²SCAN": 38.3, "LAK": 38.5, "HSE06": 39.8}, "η": {"r²SCAN": 0.28, "LAK": 0.29, "HSE06": 0.28}}], "other_atoms_within_4_Å": {"columns": "the atom (and its neighbours), its distance from the defect in Å, C_Q in MHz in the perfect film in r²SCAN, the same here in r²SCAN, LAK and HSE06, and η here in r²SCAN", "rows": ["O 126 (InZn2, was InGaZn2) 1.75 2.18 4.29 3.94 4.49 0.61", "O 95 (In2GaZn, was In3Zn) 1.91 2.03 2.37 2.28 2.46 0.88", "Zn 48 (4 O) 2.05 -18.6 44.8 45.5 45.4 0.82", "In 10 (5 O, was 6 O) 2.39 -135 134 133 142 0.31", "O 160 (In2Ga) 2.55 5.37 5.46 5.08 5.72 0.69", "O 158 (InGaZn) 2.69 4.34 -2.74 -2.56 -2.88 0.90", "O 98 (In2Zn2) 2.97 4.35 3.71 3.52 3.86 0.73", "O 136 (GaZn3) 3.14 -2.82 -3.53 -3.36 -3.65 0.58", "O 121 (In2Zn2) 3.28 3.96 3.35 3.03 3.62 0.29", "Zn 69 (5 O) 3.31 16.2 -22.7 -23.3 -23.3 0.92", "In 20 (6 O) 3.36 113 209 207 218 0.56", "O 150 (In2Zn2) 3.38 -1.22 2.50 2.41 2.56 0.35", "O 99 (In2Zn2) 3.46 -1.70 1.49 1.35 1.60 0.87", "Zn 68 (4 O, was 5 O) 3.64 21.8 25.4 25.7 25.8 0.08", "In 17 (6 O) 3.64 -134 -200 -201 -210 0.37", "Zn 63 (4 O) 3.65 -22.3 -29.9 -29.9 -32.0 0.47", "In 30 (5 O) 3.67 331 -231 -229 -241 0.65", "O 91 (In3Zn, was In2Zn2) 3.73 2.94 -1.84 -1.77 -1.90 0.50", "Zn 61 (4 O) 3.87 22.9 -18.2 -18.5 -19.0 0.80", "O 149 (In2Zn) 3.89 4.29 3.41 3.08 3.65 0.20"]}, "run_times": ["r²SCAN ground state, with core levels and field gradients, in VASP, 2 runs (167 to 168 atoms): 599 to 848 s each on 16 vCPUs (AMD EPYC, Intel Xeon).", "LAK ground state, with core levels and field gradients, in VASP (167 atoms): 1,043 s on 16 vCPUs (AMD EPYC).", "HSE06 ground state, with core levels and field gradients, in VASP (167 atoms): 2,154 s on 16 vCPUs (AMD EPYC)."]}